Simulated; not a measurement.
{"formula": "C36H20N10O10Pb2", "space_group": "P-1", "property": "band gap", "method": {"name": "HSE06, without phonons or spin–orbit coupling, but for the values that name the coupling", "program": "dft", "known_error": "In our tests on 150 semiconductors to which it gave 1 to 4 eV, HSE06 missed the measured gap by 0.3 eV on average, and was up to about 1 eV too narrow in ionic ones."}, "notes": ["The change that spin–orbit coupling makes to the gap is from HSE06 made self-consistent with it.", "Coordinates of k are in the reciprocal axes of the conventional cell."], "structure": {"cell": {"a": 8.071, "b": 9.256, "c": 10.881, "alpha": 98.04, "beta": 92.58, "gamma": 95.99}, "sites": [["Pb", "2i", 0.2262, 0.4214, 0.4277], ["C", "2i", 0.0095, 0.8418, 0.79], ["C", "2i", 0.0108, 0.1474, 0.8803], ["C", "2i", 0.0682, 0.8675, 0.4765], ["C", "2i", 0.0951, 0.1222, 0.5675], ["C", "2i", 0.1324, 0.6265, 0.7728], ["C", "2i", 0.1373, 0.9346, 0.1849], ["C", "2i", 0.1374, 0.0847, 0.231], ["C", "2i", 0.1399, 0.724, 0.4568], ["C", "2i", 0.144, 0.3605, 0.9848], ["C", "2i", 0.1502, 0.9199, 0.8597], ["C", "2i", 0.1522, 0.0753, 0.9031], ["C", "2i", 0.1626, -0.0097, 0.5433], ["C", "2i", 0.2719, 0.6942, 0.8472], ["C", "2i", 0.2844, 0.8699, 0.2016], ["C", "2i", 0.2837, 0.8425, 0.8885], ["C", "2i", 0.2847, 0.2884, 0.0066], ["C", "2i", 0.4106, 0.1019, 0.3077], ["C", "2i", 0.4221, 0.9545, 0.2628], ["O", "2i", 0.0367, 0.611, 0.416], ["O", "2i", 0.2906, 0.717, 0.4831], ["O", "2i", 0.3297, 0.5296, 0.2427], ["O", "2i", 0.4215, 0.3626, 0.7747], ["O", "2i", 0.4638, 0.5079, 0.6357], ["N", "2i", 0.0048, 0.6978, 0.7442], ["N", "2i", 0.0084, 0.2912, 0.9218], ["N", "2i", 0.2727, 0.1653, 0.2915], ["N", "2i", 0.29, 0.1479, 0.9668], ["N", "2i", 0.4838, 0.5553, 0.277], ["H", "2i", 0.1227, 0.5109, 0.7356], ["H", "2i", 0.1435, 0.476, 0.0212], ["H", "2i", 0.1668, 0.217, 0.6225], ["H", "2i", 0.289, 0.9796, 0.5755], ["H", "2i", 0.2876, 0.7546, 0.1676], ["H", "2i", 0.3684, 0.6282, 0.8703], ["H", "2i", 0.3921, 0.8996, 0.9438], ["H", "2i", 0.3938, 0.3491, 0.0582], ["H", "2i", 0.4629, 0.0937, 0.7246], ["H", "2i", 0.5154, 0.1714, 0.359]], "relaxed_in": "r²SCAN+rVV10", "starting_structure": "a measured one from the Crystallography Open Database"}, "values": {"band_gap_eV": 3.63, "gap_type": "indirect, but nearly direct", "valence_top_at": "zone-boundary point k = (0, 0.5, 0)", "conduction_bottom_at": "zone-boundary point k = (0, 0, 0.5)", "least_direct_gap_eV": 3.65, "least_direct_gap_at": "zone-boundary point k = (0, 0.5, −0.5)", "band_gap_with_spin_orbit_eV": 3.6, "least_direct_gap_with_spin_orbit_eV": 3.62}, "ground_state": {"method": "r²SCAN+rVV10", "program": "dft", "energy_above_hull_meV_per_atom": 303, "band_gap_eV": 2.7, "band_gap_with_spin_orbit_eV": 2.67, "magnetic_order": "none"}, "run_times": {"this_property": ["HSE06 single point with band energies, 2 runs (78 atoms): 29 s (6 k-points, bands at 2 k-points) and 54 s (12 k-points, bands at 7 k-points) on 32 vCPUs (AMD EPYC).", "HSE06+SOC single point with band energies (78 atoms, 6 k-points, bands at 2 k-points): 2.4 min on 32 vCPUs (AMD EPYC).", "Together these used 2.0 vCPU-hours."]}}